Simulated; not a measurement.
{"formula": "Hf4GePN2", "space_group": "P-6m2", "property": "relaxed structure and formation energy", "method": {"name": "r²SCAN", "program": "dft", "known_error": "On compounds other than oxides and halides in our tests, it missed measured formation enthalpies by 0.06 eV per atom and volumes by 1.6% on average. Its competing phases and elements may have used any of our builds. Put on one zero, their energies agreed within 0.13 meV per atom in nine of ten, but about one magnetic run in fifty ended in another state."}, "notes": ["A learned potential took the relaxation's first steps, and DFT finished it. No distortion of lower symmetry was looked for, except any that an order of spins or orbitals brings, so the crystal may be unstable against one.", "The values with spin–orbit coupling rest on a further run, with no atom moved. All the others leave it out.", "The hull is built from a list of measured and predicted phases of these elements, in the same method. Most of those were relaxed by a learned potential and then loosely by DFT, which in a few left the potential's cell as it was.", "In our tests the cohesive energies of 22 transition metals missed by 0.4 eV per atom on average, and a compound carries its elements' errors in proportion.", "The states at the Fermi level are averaged over about 0.1 eV.", "A label such as Hf1 counts that element's sites, in the structure's order.", "Our list of phases has no other structure of this formula, so none was compared."], "values": {"formation_energy_eV_per_atom": -1.367, "energy_above_hull_meV_per_atom": 124, "cohesive_energy_eV_per_atom": 6.65, "band_gap_eV": 0.0, "states_at_fermi_level_per_eV_per_atom": 0.24, "unenhanced_sommerfeld_coefficient_mJ_per_K2_per_mol_of_atoms": 0.55, "density_g_per_cm3": 11.77, "volume_Å3_per_atom": 14.91, "magnetic_order": "none", "formation_energy_with_spin_orbit_eV_per_atom": -1.365, "band_gap_with_spin_orbit_eV": 0.0, "states_at_fermi_level_with_spin_orbit_per_eV_per_atom": 0.24, "dimensions_of_bonding": 3, "is_polar": false, "nearest_neighbours_Å": {"Hf–N": 2.26, "Hf–P": 2.6, "Hf–Ge": 2.82}, "neighbours": {"Hf1": "3 N at 2.28 Å, 3 P at 2.60 Å and 10 Hf (3 at 3.10, 6 at 3.31 and 1 at 3.53 Å) [HfN₃P₃ octahedron, angles 79 to 94°]", "Hf2": "3 N at 2.26 Å, 3 Ge at 2.82 Å and 9 Hf (3 at 3.10 and 6 at 3.31 Å)", "Ge": "6 Hf at 2.82 Å [distorted trigonal prism]", "P": "6 Hf at 2.60 Å", "N": "6 Hf (3 at 2.26 and 3 at 2.28 Å)"}, "shortest_distances_of_other_pairs_Å": {"Ge–Ge": 3.31}, "lowest_mixture_of_other_formulas": [{"formula": "HfN", "space_group": "P6_3/mmc", "share_of_atoms": 0.5, "formation_energy_eV_per_atom": -1.918, "structure_is_from": "OQMD"}, {"formula": "HfP", "space_group": "P6_3/mmc", "share_of_atoms": 0.25, "formation_energy_eV_per_atom": -1.437, "structure_is_from": "the Materials Project"}, {"formula": "Hf5Ge4", "space_group": "Pnma", "share_of_atoms": 0.188, "formation_energy_eV_per_atom": -0.763, "structure_is_from": "the Materials Project"}, {"formula": "HfGe2", "space_group": "Cmcm", "share_of_atoms": 0.062, "formation_energy_eV_per_atom": -0.479, "structure_is_from": "the Materials Project"}], "energy_above_that_mixture_meV_per_atom": 124}, "structure": {"cell": {"a": 3.312, "c": 12.556}, "sites": [["Hf", "2g", 0, 0, 0.3595], ["Hf", "2h", "1/3", "2/3", 0.1647], ["Ge", "1a", 0, 0, 0], ["P", "1d", "1/3", "2/3", 0.5], ["N", "2i", "2/3", "1/3", 0.2603]], "relaxed_in": "r²SCAN", "before_relaxation": {"source": "a calculated one from the Open Quantum Materials Database", "space_group": "P-6m2", "cell": {"a": 3.304, "c": 12.646}, "sites": [["Hf", "2g", 0, 0, 0.3593], ["Hf", "2h", "1/3", "2/3", 0.165], ["Ge", "1a", 0, 0, 0], ["P", "1d", "1/3", "2/3", 0.5], ["N", "2i", "2/3", "1/3", 0.2599]]}}, "notes_on_the_results": {"notes": ["Through its 3 P and 3 N, Hf1 shares a face with 1 Hf, edges with 9 Hf, and corners with 9 Hf (Hf–N/P–Hf 137 to 179°). Through its 3 N, Hf2 shares edges with 3 Hf, and corners with 9 Hf (Hf–N–Hf 94 to 179°). That count leaves out Ge.", "The formation energy is relative to hcp Hf, diamond Ge, black P (measured enthalpies usually start from red P or else from white P, which lies higher) and N₂ molecules.", "The HfN in the mixture lies 39 meV per atom below a measured form, which is in space group Fm-3m (COD 1539063).", "No lower state came from starting with parallel spins."]}, "run_times": {"relaxation_and_ground_state": ["The learned potential PET-MAD, first guess at the structure, which DFT may not use (8 atoms): 11 s on 4 vCPUs (AMD EPYC).", "r²SCAN single point, 5 runs (8 atoms): from 6 s (363 k-points, light settings) to 16 s (98 k-points, spin-polarised) on 4 vCPUs (AMD EPYC), summing to 59 s.", "r²SCAN relaxation (8 atoms, 363 k-points, 5 steps): 12 s on 4 vCPUs (AMD EPYC).", "r²SCAN relaxation (8 atoms, 900 k-points, 6 steps): 17 s on 16 vCPUs (AMD EPYC).", "r²SCAN single point with band energies (8 atoms, 576 k-points, bands at 184 k-points): 29 s on 4 vCPUs (AMD EPYC).", "r²SCAN single point with density of states (8 atoms, 243 k-points, 1,944-point k-mesh for the density of states): 19 s on 4 vCPUs (AMD EPYC).", "r²SCAN+SOC single point with density of states (8 atoms, 243 k-points, 1,944-point k-mesh for the density of states): 54 s on 16 vCPUs (Intel Xeon).", "Together these used 28 vCPU-minutes."]}}